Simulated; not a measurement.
{"formula": "Ca5Ga2As6", "space_group": "Pbam", "property": "effective masses", "method": {"name": "r²SCAN without spin–orbit coupling or phonons, as the bare bands' conductivity masses, averaged over each edge's carriers at 300 K", "program": "The DFT code and BoltzTraP2 26.3.1"}, "notes": ["A carrier's mass is the harmonic mean over directions.", "The distance to the next band is the least at one k-point, among the states within 0.1 eV of the edge.", "Spin–orbit coupling splits a degenerate valence top, and can make the holes' density-of-states mass lighter.", "Coordinates of k are in the reciprocal axes of the conventional cell."], "caution": "Some of these results are doubtful; see the notes after them.", "values": {"electron_mass_mₑ": 0.32, "electron_masses_by_direction_mₑ": {"along c": 0.21, "along b": 0.27, "along a": 1.4}, "electron_density_of_states_mass_mₑ": 0.63, "effective_density_of_conduction_states_at_300_K_per_cm3": 1.3e+19, "conduction_bottom_at": "near k = (0, 0.44, 0)", "distance_to_the_next_conduction_band_eV": 0.0, "hole_mass_mₑ": 0.5, "hole_masses_by_direction_mₑ": {"along c": 0.2, "along b": 1.2, "along a": 14}, "hole_density_of_states_mass_mₑ": 1.7, "effective_density_of_valence_states_at_300_K_per_cm3": 5.8e+19, "valence_top_at": "near k = (0, 0.44, 0)", "distance_to_the_next_valence_band_eV": 0.0}, "structure": {"cell": {"a": 11.38, "b": 13.171, "c": 4.144}, "sites": [["Ca", "2a", 0, 0, 0], ["Ca", "4g", 0.0888, 0.2518, 0], ["Ca", "4g", 0.175, 0.5145, 0], ["Ga", "4h", 0.1723, 0.7121, 0.5], ["As", "4g", 0.1613, 0.8185, 0], ["As", "4h", 0.019, 0.407, 0.5], ["As", "4h", 0.1561, 0.0976, 0.5]], "relaxed_in": "r²SCAN", "starting_structure": "a measured one from the Crystallography Open Database"}, "ground_state": {"method": "r²SCAN", "program": "dft", "energy_above_hull_meV_per_atom": 0, "magnetic_order": "none"}, "notes_on_the_results": {"notes": ["Two bands meet at the valence top.", "The gap of these bands, 0.38 eV, is well under HSE06's with spin–orbit coupling, 0.69, so a light band's mass is probably too light.", "The remaining notes are on the crystal's structure and ground state.", "In r²SCAN, a gap as narrow as this crystal's is often half the real one, or less."], "on_the_method": {"known_error": "These bands' gap is far from HSE06's, which our tests don't cover, and a light band's mass can then be off by a factor of two or more."}}, "run_times": {"this_property": ["r²SCAN single point with band energies, 6 runs (26 atoms, 40 k-points): from 20 s (bands at 27 k-points) to 69 s (bands at 320 k-points) on 16 vCPUs (AMD EPYC), summing to 4.9 min.", "r²SCAN single point with band energies (26 atoms, 40 k-points, bands at 2 k-points): 37 s on 4 vCPUs (AMD EPYC).", "BoltzTraP2, band interpolation and Boltzmann transport (26 atoms, 6 bands, 477 irreducible k-points): 7 s on 4 vCPUs (AMD EPYC).", "Together these used 81 vCPU-minutes."]}}